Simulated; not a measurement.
{"formula": "FeNi4Al5", "space_group": "P4/mmm", "property": "relaxed structure and formation energy", "method": {"name": "r²SCAN", "program": "dft", "known_error": "On magnetic metals in our tests, it missed measured formation enthalpies by 0.08 eV per atom and volumes by 2% on average. Its competing phases and elements may have used any of our builds. Put on one zero, their energies agreed within 0.13 meV per atom in nine of ten, but about one magnetic run in fifty ended in another state."}, "notes": ["A learned potential took the relaxation's first steps, and DFT finished it. No distortion of lower symmetry was looked for, except any that an order of spins or orbitals brings, so the crystal may be unstable against one.", "The hull is built from a list of measured and predicted phases of these elements, in the same method. Most of those were relaxed by a learned potential and then loosely by DFT, which in a few left the potential's cell as it was.", "In our tests the cohesive energies of 22 transition metals missed by 0.4 eV per atom on average, and a compound carries its elements' errors in proportion.", "The states at the Fermi level are averaged over about 0.1 eV.", "A label such as Ni1 counts that element's sites, in the structure's order.", "The formation energy is relative to ferromagnetic bcc Fe, ferromagnetic fcc Ni and fcc Al.", "Our list of phases has no other structure of this formula, so none was compared.", "r²SCAN puts the magnetic metals Cr, Fe and Co too low in energy beside many of their compounds, so one that has been made can seem unstable, most of all where that element is among its competing phases. In our tests, the formation energies of CoSb, Co₂P, Zr₂Co, HfCo₂, FeGe, FeSi and Cr₃Si lay about 0.1 to 0.2 eV per atom above measured ones, but those of Pt's alloys with Cr or Fe (CrPt₃, FePt, FePt₃ and Fe₃Pt) lay about as far below.", "r²SCAN can give a metal moments that are too large, or that the real one lacks, and can choose the wrong order."], "caution": "Some of these results are doubtful; see the notes after them.", "structure": {"cell": {"a": 2.851, "c": 14.664}, "sites": [["Fe", "1a", 0, 0, 0], ["Ni", "2g", 0, 0, 0.2053], ["Ni", "2g", 0, 0, 0.4015], ["Al", "1d", 0.5, 0.5, 0.5], ["Al", "2h", 0.5, 0.5, 0.1067], ["Al", "2h", 0.5, 0.5, 0.3038]], "relaxed_in": "r²SCAN", "before_relaxation": {"source": "a calculated one from the Alexandria database", "space_group": "P4/mmm", "cell": {"a": 2.897, "c": 14.322}, "sites": [["Fe", "1a", 0, 0, 0], ["Ni", "2g", 0, 0, 0.1992], ["Ni", "2g", 0, 0, 0.3983], ["Al", "1d", 0.5, 0.5, 0.5], ["Al", "2h", 0.5, 0.5, 0.096], ["Al", "2h", 0.5, 0.5, 0.2997]]}}, "values": {"formation_energy_eV_per_atom": -0.578, "energy_above_hull_meV_per_atom": 23, "cohesive_energy_eV_per_atom": 4.7, "band_gap_eV": 0.0, "states_at_fermi_level_per_eV_per_atom": 0.4, "unenhanced_sommerfeld_coefficient_mJ_per_K2_per_mol_of_atoms": 0.95, "density_g_per_cm3": 5.93, "volume_Å3_per_atom": 11.92, "magnetic_order": "antiferromagnetic", "kind_of_order_is_decided_in_this_method": true, "net_moment_μB_per_formula_unit": 0.0, "dimensions_of_bonding": 3, "is_polar": false, "nearest_neighbours_Å": {"Ni–Al": 2.47, "Fe–Al": 2.55}, "neighbours": {"Fe": "8 Al at 2.55 Å and 4 Fe at 2.85 Å", "Ni1": "8 Al at 2.48 Å and 5 Ni (4 at 2.85 and 1 at 2.88 Å)", "Ni2": "8 Al (4 at 2.47 and 4 at 2.48 Å) and 6 Ni (4 at 2.85, 1 at 2.88 and 1 at 2.89 Å)", "Al1": "8 Ni at 2.48 Å and 6 Al (4 at 2.85 and 2 at 2.88 Å)", "Al2": "4 Ni at 2.48 Å, 4 Fe at 2.55 Å and 5 Al (4 at 2.85 and 1 at 2.89 Å)", "Al3": "8 Ni (4 at 2.47 and 4 at 2.48 Å) and 6 Al (4 at 2.85, 1 at 2.88 and 1 at 2.89 Å)"}, "shortest_distances_of_other_pairs_Å": {"Fe–Ni": 3.01}, "lowest_mixture_of_other_formulas": [{"formula": "NiAl", "space_group": "Pm-3m", "share_of_atoms": 0.5, "formation_energy_eV_per_atom": -0.676, "structure_is_from": "the Materials Project"}, {"formula": "Ni3Al4", "space_group": "Ia-3d", "share_of_atoms": 0.35, "formation_energy_eV_per_atom": -0.654, "structure_is_from": "the Materials Project"}, {"formula": "Fe2Al", "space_group": "P-3m1", "share_of_atoms": 0.15, "formation_energy_eV_per_atom": -0.227, "structure_is_from": "Alexandria"}], "energy_above_that_mixture_meV_per_atom": 23}, "notes_on_the_results": {"notes": ["In its magnetic order, a distortion strains the crystal by up to 1.4%, which is averaged out in the structure that is given."]}, "run_times": {"relaxation_and_ground_state": ["The learned potential PET-OMat, first guess at the structure, which DFT may not use (10 atoms): 9 s on 4 vCPUs (AMD EPYC).", "r²SCAN single point, 12 runs (10 atoms): from 8 s (392 k-points, light settings) to 16 s (392 k-points, spin-polarised, light settings) on 4 vCPUs (AMD EPYC), summing to 2.5 min.", "r²SCAN single point, 19 runs (spin-polarised): from 10 s (20 atoms, 196 k-points, light settings) to 68 s (40 atoms, 128 k-points, light settings) on 16 vCPUs (AMD EPYC), summing to 6.4 min.", "r²SCAN relaxation (10 atoms, 324 k-points, 5 steps): 14 s on 4 vCPUs (AMD EPYC).", "r²SCAN relaxation, 7 runs: from 10 s (10 atoms, 864 k-points, 4 steps) to 29 s (20 atoms, 360 k-points, spin-polarised, 5 steps) on 16 vCPUs (AMD EPYC), summing to 2.1 min.", "r²SCAN single point with band energies (20 atoms, 360 k-points, bands at 179 k-points, spin-polarised): 40 s on 16 vCPUs (AMD EPYC).", "Together these used 2.6 vCPU-hours."]}}